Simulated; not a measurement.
{"fragment": "SiH2CH3", "formula": "SiCH5", "covered_by": "N(CH3)2*, 5 in the cell, or 4.0 a nm²", "face": "tetragonal MoSi₂(112)", "about": "Part of a network of reactions for the thermal atomic layer deposition of MoSi2 on itself. The slab was cut from the crystal at rev-vdW-DF2's lattice (a = 3.215, c = 7.867 Å), and is 8.3 Å thick, with its lowest 57% of atoms held and Si outermost. In rev-vdW-DF2 it had the lowest surface energy of 19 endings of 9 low-index faces that aren't polar, each in its smallest cell, at chemical potentials midway between those of the film's equilibria with its two neighbouring solids. In rev-vdW-DF2's tests of this slab with Cl, CO and an adatom, a finer k-mesh than the energies' moved an energy of adsorption by up to 0.02 eV (1.8%), a wider cell (where the site was the same) by 0.03 eV (2.3%), and more held layers by 0.09 eV (7.4%), where the percentages are of those energies' mean size. Its outer atoms shift off their symmetric places, in patterns that lie within 0.02 eV a cell of one another. The film is taken to be this form of the crystal, though it may grow in another, or be amorphous.", "method": "Plane-wave PAW DFT in our DFT code. rev-vdW-DF2 made the structures and vibrations, from starts that learned potentials proposed, and r²SCAN+rVV10, optB88-vdW and RPBE are single points on those structures. optB88-vdW is close kin to rev-vdW-DF2, so their agreement shows little. RPBE has no dispersion, so it binds large fragments too weakly, to the slab and to each other. A star marks what is adsorbed. Energies are electronic, with no zero-point energy unless they say so. PET-MAD ran with D3 dispersion. The slab is Mo24Si60, with its lowest 48 atoms held, in a cell of 1.24 nm² by 27.5 Å, with a dipole correction. Its k-mesh is 2×2 shifted for structures and 3×3 for energies, which are extrapolated from a Gaussian smearing of 0.2 eV. Each energy had a search for lower electronic states. rev-vdW-DF2's also tested for a magnet, and the other methods have spin only where it found one. In a bond or a structure the slab's atoms are marked (s) and the layer's (l), and z is from the slab's highest atom under the layer alone. Atoms count as bonded within 1.22 times the sum of their covalent radii plus 0.1 Å, and hollows of different stacking aren't told apart. Wavenumbers are with the slab held still, so by the reduced mass the stretch of a bond to one of its atoms is too low, by up to about half where that atom is much the lighter. The layer is held still too, so the stretch of a heavy atom's bond to one of its light atoms can be several times too low. The layer's copies are spectators, and whatever the equation names is added to them. Every structure has that same count, which stay whole on the slab but are arranged anew, and its energy is taken against the layer alone, as its own search arranged it, which needn't be the lowest way. What is added can squeeze the spectators into the rest of a small cell, which can cost more than on a wide face at this coverage. Only a metal atom that is added, bare or in a complex, may bond to spectators, and not if one of its ligands is their like. Any other bond to one counts as another species, and so as another step. Whether such a layer would form, or last at a process's temperature, isn't tested here.", "the_layer_alone_in_rev-vdW-DF2": {"copies_by_their_bonds": {"N to 1 Si": 5}}, "known_errors": ["Against 9 binding energies of H, O and small molecules on Ru, Rh and Ir, derived from measurements, the mean absolute error was 0.33 eV (29% of the mean size) in rev-vdW-DF2, 0.49 (43%) in r²SCAN+rVV10, 0.33 (29%) in optB88-vdW and 0.29 (25%) in RPBE. In rev-vdW-DF2, all of them were too strong. RPBE's error is mostly that of NH₃ and two alkanes, which it binds too weakly or not at all. In rev-vdW-DF2, 7 differences between them of over 0.2 eV (0.61 on average) were 25% off, and 100% had the right sign. So rev-vdW-DF2 missed our pass mark (0.2 eV and 25%, with differences under 50% off and 85% right in sign). Trends between faces are barely tested. No measured case had a halogen, a precursor or a large ligand, or was on Mo or a compound.", "That check is of clean faces. Among spectators only two values were checked, water's binding among O on Ru and CO's barrier to burning among O on Rh (with 0.44 of a layer, against the measured 0.5), and the mean absolute error was 0.18 eV (20% of the mean size) in rev-vdW-DF2, 0.33 (37%) in r²SCAN+rVV10, 0.18 (21%) in optB88-vdW and 0.27 (30%) in RPBE. These are too few for a pass.", "A lower arrangement may exist. A fragment that is no step's reactant has seldom had such a start.", "Of 161 random states and tops on covered faces, a search twice as long from another seed found one lower by over 0.1 eV for 29 (18%), by 1.12 eV at most, and only a higher one for 25. It found one for 1 of the 2 that had none.", "In 14 random cases with no spin in the narrower cells, VASP's r²SCAN+rVV10 gave the saddles' heights over their two ends within 0.008 eV of this program's on average (1.0% of their mean size), and 0.04 eV at worst."], "search": "The learned potential PET-MAD relaxed 68 starts, and then 32 changes to the lowest. Some were set aside, as it broke up (2 starts); it bonded to a spectator (2 starts). Another learned potential relaxed the lowest again. DFT relaxed 3 of the proposed structures.", "reaction": "CH4(g) + SiH4(g) → SiH2CH3* + 1.5 H2(g)", "its_energy_eV": {"covered": {"rev-vdW-DF2": -0.04, "r²SCAN+rVV10": -0.09, "optB88-vdW": -0.13, "RPBE": 1.07, "range": "1.20 eV, 361% of their mean size (0.09 eV without RPBE)", "signs": "differ, but only by RPBE's"}, "clean": {"rev-vdW-DF2": -0.62, "r²SCAN+rVV10": -0.67, "optB88-vdW": -0.66, "RPBE": -0.16}}, "rise_from_the_clean_face_eV": {"rev-vdW-DF2": 0.58, "r²SCAN+rVV10": 0.58, "optB88-vdW": 0.53, "RPBE": 1.23, "range": "0.70 eV, 96% of their mean size (0.05 eV without RPBE)", "signs": "agree"}, "in_rev-vdW-DF2": {"bonded": "Si to 1 Si", "bonded_on_the_clean_face": "Si to 1 Si", "bonds_to_the_slab_Å": {"Si5–Si(s)": [2.38]}, "own_bonds_Å": {"C1–H2": 1.1, "C1–H3": 1.1, "C1–H4": 1.1, "C1–Si5": 1.89, "Si5–H6": 1.5, "Si5–H7": 1.5}, "bader_charge_e": -0.02, "bader_charges_e": {"C1": -0.69, "H2": 0.01, "H3": 0.01, "H4": 0.01, "Si5": 1.96, "H6": -0.66, "H7": -0.65}, "work_function_eV": {"the_layer_alone": 3.76, "with_it": 3.79}, "wavenumbers_cm-1": "87 107 151 171 190 264 478 584 642 669 832 858 931 1228 1407 1414 2126 2139 2944 3016 3041", "to_the_nearest_spectators_Å": ["H6–H(l) 2.24", "H7–H(l) 2.33", "H2–H(l) 2.41"], "structure_Å": "C1 0.00 0.00 3.73; H2 -0.13 -1.09 3.76; H3 1.08 0.21 3.73; H4 -0.43 0.42 4.65; Si5 -0.89 0.76 2.24; H6 -2.35 0.47 2.40; H7 -0.76 2.25 2.34; Si(s) -0.27 0.25 0.00; H(l) -4.46 0.75 1.72; H(l) -2.21 3.80 3.31; H(l) 1.49 -2.65 2.89"}, "run_times": ["a search for a fragment's layers with the learned potential PET-MAD (165 atoms): 3,953 s on 16 vCPUs (AMD EPYC).", "anneals by molecular dynamics, and relaxations with a learned potential, and not DFT (129 atoms): 100 s on one shared H100.", "relaxations with a learned potential, and not DFT, 2 runs (129 to 136 atoms): 2 s each on one shared H100.", "rev-vdW-DF2 relaxation of a slab in our DFT code, 8 runs (129 to 136 atoms): 160 to 459 s each on 16 vCPUs (AMD EPYC, Intel Xeon).", "rev-vdW-DF2 single point on a slab in our DFT code, with a search for lower electronic states, 4 runs (129 to 136 atoms): 46 to 996 s each on 16 vCPUs (AMD EPYC, Intel Xeon).", "a search for a fragment's poses with the learned potential PET-MAD (91 atoms): 334 s on 16 vCPUs (AMD EPYC).", "a search for a fragment's poses among spectators with the learned potential PET-MAD (136 atoms): 584 s on 16 vCPUs (AMD EPYC).", "r²SCAN+rVV10 single point on a slab in our DFT code, with a search for lower electronic states, 2 runs (129 to 136 atoms): 141 to 159 s each on 16 vCPUs (AMD EPYC).", "optB88-vdW single point on a slab in our DFT code, with a search for lower electronic states, 2 runs (129 to 136 atoms): 50 to 152 s each on 16 vCPUs (AMD EPYC, Intel Xeon).", "RPBE single point on a slab in our DFT code, with a search for lower electronic states, 2 runs (129 to 136 atoms): 40 to 55 s each on 16 vCPUs (AMD EPYC).", "rev-vdW-DF2 force constants of an adsorbate by finite differences in our DFT code, 2 runs (136 atoms): 208 to 413 s each on 16 vCPUs (AMD EPYC)."]}